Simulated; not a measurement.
{"formula": "Cs3TlCe2Se6", "space_group": "C2/m", "property": "effective masses", "method": {"name": "r²SCAN+rVV10 without spin–orbit coupling or phonons, as the bare bands' conductivity masses, averaged over each edge's carriers at 300 K", "program": "The DFT code and BoltzTraP2 26.3.1"}, "notes": ["A carrier's mass is the harmonic mean over directions.", "The distance to the next band is the least at one k-point, among the states within 0.1 eV of the edge.", "A density-of-states mass gives the effective density of states at 300 K, and can lie under the conductivity mass where a band isn't parabolic.", "Spin–orbit coupling on its heavy atoms can change the masses markedly.", "Values are capped at 50 mₑ. A heavier mass is only rough, and the interpolation's noise can make it far too light.", "Coordinates of k are in the reciprocal axes of the conventional cell.", "The remaining notes are on the crystal's structure and ground state.", "r²SCAN leaves the 4f electron of trivalent Ce at the Fermi level, which can make an insulator a metal. A partly filled 4f shell has several states in r²SCAN, and a calculation can end in one that is up to 0.1 eV per atom above the lowest.", "Without spin–orbit coupling, a narrow gap in r²SCAN+rVV10 of a compound of Sb, Te, Hg or Tl can be too wide as well as too narrow."], "caution": "Some of these results are doubtful; see the notes after them.", "values": {"electron_mass_mₑ": "over 50", "electron_masses_by_direction_mₑ": {"along a": "over 50", "along b": "over 50", "normal to the ab plane": "over 50"}, "electron_density_of_states_mass_mₑ": 25, "effective_density_of_conduction_states_at_300_K_per_cm3": 3.1e+21, "conduction_bottom_at": "zone-boundary point k = (0, 0, 0.5)", "distance_to_the_next_conduction_band_eV": 0.0, "hole_mass_mₑ": 2.9, "hole_masses_by_direction_mₑ": {"at 18° from [10−1]": 1.5, "along b": 3.5, "at 12° from [101]": 8.8}, "hole_density_of_states_mass_mₑ": 4.2, "effective_density_of_valence_states_at_300_K_per_cm3": 2.2e+20, "valence_top_at": "zone-boundary point k = (0, 0, 0.5)", "distance_to_the_next_valence_band_eV": 0.59}, "structure": {"cell": {"a": 7.678, "b": 13.214, "c": 8.556, "beta": 106.97}, "sites": [["Cs", "2a", 0, 0, 0], ["Cs", "4g", 0, 0.3498, 0], ["Tl", "2d", 0, 0.5, 0.5], ["Ce", "4h", 0, 0.1682, 0.5], ["Se", "4i", 0.1927, 0, 0.684], ["Se", "8j", 0.2491, 0.1858, 0.3059]], "relaxed_in": "r²SCAN+rVV10", "starting_structure": "a calculated one from the Alexandria database"}, "ground_state": {"method": "r²SCAN+rVV10", "program": "dft", "energy_above_hull_meV_per_atom": 30, "magnetic_order": "none"}, "notes_on_the_results": {"notes": ["Electrons, whose edge lies at the zone-boundary point k = (0, 0, 0.5): 92 mₑ along a, 96 along b and 3000 normal to the ab plane, with a harmonic mean of 140. Their density-of-states mass, with all bands and valleys, is 24.6 mₑ. At the edge's own wavevector, the next band lies 0.04 eV higher. Among the states within 0.1 eV of the edge, that vertical distance falls to zero.", "The gap of these bands, 0.60 eV, is well under HSE06's with spin–orbit coupling, 1.08, so their edges may be other states than the real ones, or have other shapes.", "The conduction band may be cerium's 4f, which r²SCAN misplaces.", "The remaining notes are on the crystal's structure and ground state.", "Its Ce comes out tetravalent, with no moment, which is doubtful in a compound without N, O, F or Cl: in our tests Ce was trivalent in all 30 such compounds that had a gap and a measured structure, though most of their formulas ask for that. So the real crystal, if it exists, may have moments on Ce, and then a narrower gap or none, whatever the method's usual error."], "on_the_method": {"known_error": "We have no test on bands as narrow as its electrons', whose masses depend strongly on the functional, and whose real carriers often hop as small polarons."}}, "run_times": {"this_property": ["r²SCAN+rVV10 single point with band energies, 5 runs (12 atoms, 63 k-points): from 11 s (bands at 52 k-points) to 42 s (bands at 320 k-points) on 16 vCPUs, summing to 2.4 min.", "r²SCAN+rVV10 single point with band energies (12 atoms, 63 k-points, bands at 1 k-point): 16 s on 4 vCPUs (Intel Xeon).", "BoltzTraP2, band interpolation and Boltzmann transport (12 atoms, 15 bands, 481 irreducible k-points): 12 s on 4 vCPUs (AMD EPYC).", "Together these used 40 vCPU-minutes."]}}